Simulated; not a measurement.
{"formula": "Nb3SeBr6Cl", "space_group": "P3m1", "property": "effective masses", "method": {"name": "r²SCAN+rVV10 without spin–orbit coupling or phonons, as the bare bands' conductivity masses, averaged over each edge's carriers at 300 K", "program": "The DFT code and BoltzTraP2 26.3.1"}, "notes": ["A carrier's mass is the harmonic mean over directions.", "The distance to the next band is the least at one k-point, among the states within 0.1 eV of the edge."], "caution": "Some of these results are doubtful; see the notes after them.", "values": {"electron_mass_mₑ": 3.0, "electron_masses_by_direction_mₑ": {"in the ab plane": 7.5, "along c": 1.4}, "electron_density_of_states_mass_mₑ": 6.8, "effective_density_of_conduction_states_at_300_K_per_cm3": 4.5e+20, "conduction_bottom_at": "M", "distance_to_the_next_conduction_band_eV": 0.64, "hole_mass_mₑ": 7.7, "hole_masses_by_direction_mₑ": {"in the ab plane": 7.7, "along c": 7.5}, "hole_density_of_states_mass_mₑ": 10, "effective_density_of_valence_states_at_300_K_per_cm3": 8.5e+20, "valence_top_at": "M", "distance_to_the_next_valence_band_eV": 0.0}, "structure": {"cell": {"a": 7.079, "c": 6.443}, "sites": [["Nb", "3d", 0.1369, 0.8631, 0], ["Se", "1a", 0, 0, 0.29], ["Br", "3d", 0.5018, 0.4982, 0.2259], ["Br", "3d", 0.83, 0.17, 0.7372], ["Cl", "1b", "1/3", "2/3", 0.8051]], "relaxed_in": "r²SCAN+rVV10", "starting_structure": "a calculated one, made by putting other elements into a structure from the Materials Project or the Crystallography Open Database and relaxing it with the learned potential PET-OMat"}, "ground_state": {"method": "r²SCAN+rVV10", "program": "dft", "energy_above_hull_meV_per_atom": 9, "magnetic_order": "none"}, "notes_on_the_results": {"notes": ["The gap of these bands, 0.91 eV, is well under HSE06's with spin–orbit coupling, 1.56, so their edges may be other states than the real ones, or have other shapes.", "The remaining notes are on the crystal's structure and ground state.", "At its size, the gap in r²SCAN+rVV10 is typically 20 to 40% too narrow, by our tests, and can be under half the real one."], "on_the_method": {"known_error": "We have no test on bands as narrow as its holes', whose masses depend strongly on the functional, and whose real carriers often hop as small polarons."}}, "run_times": {"this_property": ["r²SCAN+rVV10 single point with band energies (11 atoms, 5×5×5 k-mesh, bands at 27 k-points): 16 s on 4 vCPUs (Intel Xeon).", "r²SCAN+rVV10 single point with band energies, 4 runs (11 atoms, 5×5×5 k-mesh): from 12 s (bands at 198 k-points) to 34 s (bands at 320 k-points) on 16 vCPUs, summing to 93 s.", "BoltzTraP2, band interpolation and Boltzmann transport (11 atoms, 3 bands, 355 irreducible k-points): 4 s on 4 vCPUs (Intel Xeon).", "Together these used 26 vCPU-minutes."]}}